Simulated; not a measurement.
{"formula": "KNaPrTaO5", "space_group": "P4/nmm", "property": "Bader charges", "method": {"name": "r²SCAN, with Bader's analysis of the density", "program": "our DFT code", "known_error": "In our tests on ten compounds of lanthanides with 4f in the core, our DFT code's charge on the lanthanide was 0.03 to 0.08 e higher than VASP's, and no other element's differed by more."}, "notes": ["Sites are numbered by element in the order of the structure's list, and are given only where an element's atoms differ by 0.05 e or more.", "A Bader charge is not an oxidation state: in a salt it's usually smaller, and in an alloy it also counts how the atoms share the space.", "Our own script averages the atoms' charges, and gives any maximum of the density on a bond between two like atoms of a non-metal or metalloid to those atoms.", "The values leave out spin–orbit coupling.", "The remaining notes are on the crystal's structure and ground state.", "Pr is calculated as trivalent, with its 4f electrons held in the core, so their moment and levels are left out. Its PAW file is pslibrary's, regenerated with an added f projector that was set by agreement with VASP.", "Pr's filled 4f level can really lie above the anions' bands, and narrow the gap greatly.", "The gap in r²SCAN is usually too narrow, unless a real 4f level lies inside it.", "The ground state's values with spin–orbit coupling are our DFT code's without it, plus the changes that VASP finds in r²SCAN, since our DFT code can't add it with our PAW files that hold 4f electrons in the core."], "values": {"mean_charges_e": {"K": 0.86, "Na": 0.87, "Pr": 2.25, "Ta": 2.83, "O": -1.36}, "charges_of_unlike_sites_e": {"O1": -1.3, "O2": -1.38}, "mean_basin_volumes_Å3": {"K": 20.2, "Na": 8.2, "Pr": 16.8, "Ta": 10.5, "O": 16.4}}, "structure": {"origin_choice": 2, "cell": {"a": 5.771, "c": 8.261}, "sites": [["K", "2a", 0.75, 0.25, 0], ["Na", "2c", 0.25, 0.25, 0.2406], ["Pr", "2b", 0.75, 0.25, 0.5], ["Ta", "2c", 0.25, 0.25, 0.7447], ["O", "2c", 0.25, 0.25, 0.9672], ["O", "8j", 0.0209, 0.0209, 0.6745]], "relaxed_in": "r²SCAN", "starting_structure": "a calculated one from the Materials Project"}, "ground_state": {"method": "r²SCAN", "program": "our DFT code", "energy_above_hull_meV_per_atom": 0, "magnetic_order_without_4f_moments": "none"}, "run_times": {"this_property": ["Our DFT code, r²SCAN single point with Bader charges (18 atoms, 150 k-points): 24 s on 4 vCPUs (AMD EPYC)."]}}